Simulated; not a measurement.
{"formula": "Ag4P2S7", "space_group": "C2/c", "property": "vacancy", "of": {"defect": "P vacancy", "charge": 0}, "method": {"name": "r²SCAN supercell, relaxed in a fixed cell", "program": "dft", "known_error": "In 25 pure metals the vacancy's energy was 0.3 eV from the measured one on average and up to 1.1 eV off, and five vacancies other than O's in compounds with a gap were 0.2 to 1.1 eV too low; no alloy or metallic compound was checked, and of magnetic compounds only two oxides, whose O vacancies were 0.3 and 0.9 eV too high."}, "notes": ["It is in a supercell of 78 atoms that repeats every 10.9 Å.", "In the compound the chemical potential of P is at most its element's, and wherever it is lower, the vacancy costs less by as much.", "Only the neutral defect was calculated, though in a crystal with a gap a charged one may cost less.", "The remaining notes are on the crystal's structure and ground state.", "r²SCAN puts Cu's and Ag's filled d levels too high, so such a compound's gap is typically 0.6 to 1.1 eV too narrow, and can close."], "values": {"formation_energy_with_its_atom_put_in_its_element_eV": 2.54, "the_same_with_no_atom_moved_eV": 6.27, "element_as": "black P (space group Cmce; measured enthalpies usually start from red P or else from white P, which lies higher)", "change_of_net_moment_muB": 1.0}, "structure": {"cell": {"a": 10.881, "b": 6.547, "c": 16.333, "beta": 106.73}, "sites": [["Ag", "8f", 0.0394, 0.2153, 0.0538], ["Ag", "8f", 0.2421, 0.2084, 0.662], ["P", "8f", 0.1088, 0.1779, 0.8567], ["S", "4e", 0, -0.0024, 0.25], ["S", "8f", 0.0047, 0.3654, 0.5993], ["S", "8f", 0.1731, 0.064, 0.4359], ["S", "8f", 0.2439, 0.1786, 0.1766]], "relaxed_in": "r²SCAN", "starting_structure": "a measured one from the Crystallography Open Database"}, "ground_state": {"method": "r²SCAN", "program": "dft", "energy_above_hull_meV_per_atom": 0, "magnetic_order": "none"}, "notes_on_the_results": {"notes": ["Relaxing moves the nearest atoms: 4 S by between 1.19 Å inwards and 0.10 Å outwards. That counts only the distance from the site, and the whole move is up to 1.81 Å. The distances that shorten by 0.4 Å or more, to under 3.6 Å, are 2 S–S from 3.40 to 2.04 Å, 1 Ag–S from 2.90 to 2.48 Å, 1 Ag–Ag from 4.14 to 3.38 Å, 1 Ag–S from 3.64 to 3.06 Å and 1 S–S from 3.43 to 2.90 Å. One further Ag atom moves by 1.1 Å.", "The crystal's gap in r²SCAN is 2.19 eV, and the vacancy leaves 1.0 electrons in it, about 0.3 eV above the valence band, and 1.0 empty states in it, about 0.8 eV above the valence band.", "A learned potential (PET-OMat) gave DFT its first guess. It also pushed the atoms around this vacancy to look for other minima, and the lowest that it reached in that way led DFT to the form that counts. Such a search can miss a still lower one. Ten further starting structures for DFT had a new bond or two between the vacancy's anions, or one anion moved into the empty site. Those gave no clearly lower form. Also relaxed: the same site from a starting structure with an anion in the empty site, 0.07 eV higher (its largest move is Ag's 2.37 Å and its shortest new contact is S–S at 2.01 Å); the same site from its first guess, 0.16 eV higher (its largest move is S's 1.85 Å and its shortest new contact is S–S at 2.01 Å); the same site from a starting structure with an anion in the empty site, 0.28 eV higher (its largest move is S's 1.92 Å and its shortest new contact is S–S at 2.05 Å); the same site from a starting structure with an anion in the empty site, 0.31 eV higher; the same site from a starting structure with bonded anions, 0.75 eV higher; the same site from the undistorted crystal, 0.77 eV higher; the same site from a starting structure with bonded anions, 0.88 eV higher; the same site from a starting structure with bonded anions, 1.40 eV higher."]}, "run_times": {"this_property": ["The learned potential PET-OMat, relaxations of a supercell with a vacancy (77 atoms, 1 defect position): 76 s on 16 vCPUs (Intel Xeon).", "r²SCAN relaxation in a fixed cell, 27 runs (3 k-points): from 27 s (77 atoms, 10 steps) to 95 s (77 atoms, spin-polarised, 8 steps) on 16 vCPUs, summing to 24 min.", "r²SCAN single point, 30 runs: from 12 s (26 atoms, 36 k-points) to 94 s (77 atoms, 12 k-points, spin-polarised) on 16 vCPUs, summing to 17 min.", "r²SCAN single point (26 atoms, 9 k-points): 7 s on 4 vCPUs (Intel Xeon).", "Together these used 11 vCPU-hours.", "Its runs, timed or not, include those on the perfect crystal, but not any shared ones behind its element's energy."]}}